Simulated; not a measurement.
{"fragment": "HF", "formula": "HF", "covered_by": "F*, 10 in the cell, or 9.9 a nm²", "face": "RhAl(110)", "about": "Part of a network of reactions for the thermal atomic layer deposition of RhAl on itself. The slab was cut from the crystal at rev-vdW-DF2's lattice (a = 2.990 Å), and is 6.4 Å thick, with its lowest 50% of atoms held and Al and Rh outermost. In rev-vdW-DF2 it had the lowest surface energy of 8 endings of 5 low-index faces that aren't polar, each in its smallest cell, at chemical potentials midway between those of the film's equilibria with its two neighbouring solids. In rev-vdW-DF2's tests of this slab with Cl, CO and an adatom, a finer k-mesh than the energies' moved an energy of adsorption by up to 0.04 eV (2.3%), a wider cell (where the site was the same) by 0.009 eV (0.5%), and more held layers by 0.06 eV (3.7%), where the percentages are of those energies' mean size.", "method": "Plane-wave PAW DFT in our DFT code. rev-vdW-DF2 made the structures and vibrations, from starts that learned potentials proposed, and r²SCAN+rVV10, optB88-vdW and RPBE are single points on those structures. optB88-vdW is close kin to rev-vdW-DF2, so their agreement shows little. RPBE has no dispersion, so it binds large fragments too weakly, to the slab and to each other. A star marks what is adsorbed. Energies are electronic, with no zero-point energy unless they say so. PET-MAD ran with D3 dispersion. The slab is Al32Rh32, with its lowest 32 atoms held, in a cell of 1.01 nm² by 22.5 Å, with a dipole correction. Its k-mesh is 2×2 shifted for structures and 3×3 for energies, which are extrapolated from a Gaussian smearing of 0.2 eV. Each energy had a search for lower electronic states. rev-vdW-DF2's also tested for a magnet, and the other methods have spin only where it found one. In a bond or a structure the slab's atoms are marked (s) and the layer's (l), and z is from the slab's highest atom under the layer alone. Atoms count as bonded within 1.22 times the sum of their covalent radii plus 0.1 Å, and hollows of different stacking aren't told apart. Wavenumbers are with the slab held still, so by the reduced mass the stretch of a bond to one of its atoms is too low, by up to about half where that atom is much the lighter. The layer is held still too, so the stretch of a heavy atom's bond to one of its light atoms can be several times too low. The layer's copies are spectators, and whatever the equation names is added to them. Every structure has that same count, which stay whole on the slab but are arranged anew, and its energy is taken against the layer alone, as its own search arranged it, which needn't be the lowest way. What is added can squeeze the spectators into the rest of a small cell, which can cost more than on a wide face at this coverage. Only a metal atom that is added, bare or in a complex, may bond to spectators, and not if one of its ligands is their like. Any other bond to one counts as another species, and so as another step. Whether such a layer would form, or last at a process's temperature, isn't tested here.", "the_layer_alone_in_rev-vdW-DF2": {"copies_by_their_bonds": {"F to 2 Al": 6, "F to 1 Al": 3, "F to 1 Al and 1 Rh": 1}, "it_rebuilds_the_face": "It moves atoms of the slab by up to about 1.8 Å."}, "known_errors": ["Against 9 binding energies of H, O and small molecules on Ru, Rh and Ir, derived from measurements, the mean absolute error was 0.33 eV (29% of the mean size) in rev-vdW-DF2, 0.49 (43%) in r²SCAN+rVV10, 0.33 (29%) in optB88-vdW and 0.29 (25%) in RPBE. In rev-vdW-DF2, all of them were too strong. RPBE's error is mostly that of NH₃ and two alkanes, which it binds too weakly or not at all. In rev-vdW-DF2, 7 differences between them of over 0.2 eV (0.61 on average) were 25% off, and 100% had the right sign. So rev-vdW-DF2 missed our pass mark (0.2 eV and 25%, with differences under 50% off and 85% right in sign). Trends between faces are barely tested. No measured case had a halogen, a precursor or a large ligand, or was on Mo or a compound.", "That check is of clean faces. Among spectators only two values were checked, water's binding among O on Ru and CO's barrier to burning among O on Rh (with 0.44 of a layer, against the measured 0.5), and the mean absolute error was 0.18 eV (20% of the mean size) in rev-vdW-DF2, 0.33 (37%) in r²SCAN+rVV10, 0.18 (21%) in optB88-vdW and 0.27 (30%) in RPBE. These are too few for a pass.", "A lower arrangement may exist. A fragment that is no step's reactant has seldom had such a start.", "Of 161 random states and tops on covered faces, a search twice as long from another seed found one lower by over 0.1 eV for 29 (18%), by 1.12 eV at most, and only a higher one for 25. It found one for 1 of the 2 that had none.", "In 14 random cases with no spin in the narrower cells, VASP's r²SCAN+rVV10 gave the saddles' heights over their two ends within 0.008 eV of this program's on average (1.0% of their mean size), and 0.04 eV at worst."], "search": "The learned potential PET-MAD relaxed 128 starts, and then 64 changes to the lowest. Some were set aside, as it bonded to a spectator (36 starts). Another learned potential relaxed the lowest again. DFT relaxed 5 of the proposed structures.", "reaction": "HF(g) → HF*", "its_energy_eV": {"covered": {"rev-vdW-DF2": -0.73, "r²SCAN+rVV10": -0.9, "optB88-vdW": -0.75, "RPBE": -0.33, "range": "0.57 eV, 84% of their mean size (0.17 eV without RPBE)", "signs": "agree"}, "clean": {"rev-vdW-DF2": -0.24, "r²SCAN+rVV10": -0.26, "optB88-vdW": -0.26, "RPBE": -0.1}}, "rise_from_the_clean_face_eV": {"rev-vdW-DF2": -0.49, "r²SCAN+rVV10": -0.63, "optB88-vdW": -0.5, "RPBE": -0.24, "range": "0.39 eV, 84% of their mean size (0.14 eV without RPBE)", "signs": "agree"}, "in_rev-vdW-DF2": {"bonded": "F to 1 Al", "bonded_on_the_clean_face": "no bond to the slab", "bonds_to_the_slab_Å": {"F1–Al(s)": [1.92]}, "own_bonds_Å": {"F1–H2": 1.05}, "bader_charge_e": -0.08, "bader_charges_e": {"F1": -0.81, "H2": 0.73}, "work_function_eV": {"the_layer_alone": 6.67, "with_it": 6.48}, "to_the_nearest_spectators_Å": ["H2–F(l) 1.33", "F1–F(l) 2.69", "F1–F(l) 3.03"], "structure_Å": "F1 0.00 0.00 0.44; H2 -0.76 0.63 0.81; Al(s) 0.22 -0.07 -1.47; F(l) -1.76 1.44 1.09; F(l) 1.14 2.37 -0.11; F(l) -1.70 -2.51 0.37"}, "notes": ["HF* is bound differently on the clean face (no bond to the slab), so the two faces' values are of unlike states."], "notes_on_the_results": {"doubts": ["HF*, with the layer, moves an atom of the slab by about 1.7 Å, so it doesn't simply lie on the face as that was cut."]}, "run_times": ["a search for a fragment's layers with the learned potential PET-MAD (84 atoms): 1,673 s on 16 vCPUs (AMD EPYC).", "anneals by molecular dynamics, and relaxations with a learned potential, and not DFT (74 atoms): 95 s on one shared H100.", "relaxations with a learned potential, and not DFT, 2 runs (74 to 76 atoms): 2 s each on one shared H100.", "rev-vdW-DF2 relaxation of a slab in our DFT code, 10 runs (74 to 76 atoms): 55 to 199 s each on 16 vCPUs (AMD EPYC, Intel Xeon).", "rev-vdW-DF2 single point on a slab in our DFT code, with a search for lower electronic states, 5 runs (74 to 76 atoms): 20 to 372 s each on 16 vCPUs (AMD EPYC, Intel Xeon).", "a search for a fragment's poses with the learned potential PET-MAD (66 atoms): 74 s on 16 vCPUs (AMD EPYC).", "a search for a fragment's poses among spectators with the learned potential PET-MAD (76 atoms): 656 s on 16 vCPUs (AMD EPYC).", "r²SCAN+rVV10 single point on a slab in our DFT code, with a search for lower electronic states, 3 runs (74 to 76 atoms): 77 to 112 s each on 16 vCPUs (AMD EPYC).", "optB88-vdW single point on a slab in our DFT code, with a search for lower electronic states, 3 runs (74 to 76 atoms): 28 to 67 s each on 16 vCPUs (AMD EPYC, Intel Xeon).", "RPBE single point on a slab in our DFT code, with a search for lower electronic states, 3 runs (74 to 76 atoms): 30 to 39 s each on 16 vCPUs (AMD EPYC).", "rev-vdW-DF2 force constants of an adsorbate by finite differences in our DFT code (76 atoms): 121 s on 16 vCPUs (AMD EPYC)."]}